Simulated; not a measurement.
{"formula": "Y2Si2O7", "space_group": "P2_1/m", "property": "point defect", "of": {"defect": "Cl on O's site", "site": ["O", "4f", 0.3305, 0.0805, 0.5934]}, "method": {"name": "DD-RSH-CAM supercell at one k-point, with the atoms held where r²SCAN left them after a search in PBEsol, and corrected for its size", "program": "VASP 6.6.1, with our DFT code for the band gap and the permittivities, and pydefect 0.10.1 for the correction", "known_error": "Seventeen donors' levels were 0.19 eV from measured ones on average, but the six deeper than 0.1 eV were 0.4 off and the worst 1.7."}, "notes": ["The study in r²SCAN has these doubts. A charge more negative than −1 would be unusual for this defect, and isn't counted. Its last electrons may be trapped on the host's atoms beside it. Whether a charge more negative than −1 is stable isn't known, since that turns on an energy that this method can't give. The hybrid ran only on its structures, so a level beside a charge of −3 isn't settled here either.", "Only the nearest neighbours are listed, so longer bonds may be left out.", "In our tests on nine oxides of Zn, Cd or main-group metals, DD-RSH-CAM's gap was always wider than the measured one, by 0.7 eV on average. So this gap may be too wide, and levels may lie nearer one edge or both than is given.", "The remaining notes are on the crystal's structure and ground state.", "A real form can lie above another if it is made at high pressure or temperature. DFT can also misrank two forms, as r²SCAN puts rutile above anatase, and hcp Co above bcc.", "The gap in r²SCAN is typically 20 to 30% too narrow, by our tests."], "caution": "Some of these results are doubtful; see the notes after them.", "values": {"host_band_gap_eV": 9.06, "stable_charges": [1, -1], "further_charges_may_be_stable": true, "transition_levels": [{"charges": "+1/-1", "above_valence_band_eV": 6.93, "below_conduction_band_eV": 2.13}]}, "structure": {"cell": {"a": 5.039, "b": 8.074, "c": 7.342, "beta": 108.82}, "sites": [["Y", "4f", 0.2296, 0.0079, 0.2521], ["Si", "2e", 0.1532, 0.25, 0.5732], ["Si", "2e", 0.7131, 0.25, 0.1326], ["O", "2e", 0.4279, 0.25, 0.1856], ["O", "2e", 0.9288, 0.25, 0.6872], ["O", "2e", 0.9897, 0.25, 0.3354], ["O", "4f", 0.2173, 0.5847, 0.9663], ["O", "4f", 0.3305, 0.0805, 0.5934]], "relaxed_in": "r²SCAN", "starting_structure": "a calculated one from the Materials Project"}, "ground_state": {"method": "r²SCAN", "program": "our DFT code", "energy_above_hull_meV_per_atom": 6, "magnetic_order": "none"}, "notes_on_the_results": {"notes": ["Charges from +1 to −3 were calculated, in a supercell of 66 atoms whose images lie 9.5 Å apart. There, at one mean-value k-point, away from Γ, VASP relaxed 19 defect structures with PBEsol, and then, with r²SCAN, the best at each charge that the defect held. A relaxation stops, often at its first step in the second functional, once it is predicted to gain under 4 meV more in the first or 8 meV in the second, and that gain is counted. One that runs out of steps may have up to 50 meV left. The size correction (after Kumagai and Oba) uses a static permittivity of 8.8 to 10.1 by axis. Of three sites it is on the one that is lowest at a charge of +1, by 0.08 and 2.07 eV in PBEsol. Its other charges were started only there, and on another site its levels may differ. Of the five sites that O has, only three were calculated.", "VASP then ran DD-RSH-CAM on six of the defect's structures and on the perfect cell, with the atoms held. Those are the states that were stable in r²SCAN or might become so, and the hybrid hasn't tested any other charge. The valence-band top is the perfect cell's highest level, moved by r²SCAN's step from its k-point to the true top, and the gap of 9.1 eV is DD-RSH-CAM's by our DFT code. DD-RSH-CAM's share of exact exchange falls from 100% at short range to 32% at long range, which is the inverse of the crystal's electronic permittivity, and is half way between at 0.3 Å.", "As the Fermi level rises through the gap, the defect's charge seems to go from +1 to −1, then −3. (+1/−1) lies 6.93 eV above the valence-band top and 2.13 eV below the conduction-band bottom. It takes more than one electron at once (negative U), and there the charge 0 lies 0.31 eV higher. (−1/−3) isn't settled, and came out 7.31 eV above the valence-band top and 1.75 eV below the conduction-band bottom. It takes more than one electron at once (negative U), and there the charge −2 lies 0.38 eV higher.", "Counting from the valence-band top, the study from r²SCAN's energies, in HSE06's gap of 7.1 eV, has (+1/−1) at 5.40 eV; (−1/−3) at 5.67 eV. That puts (+1/−1) 1.67 eV and (−1/−3) 1.40 eV below HSE06's conduction-band bottom. Not all of that study's levels are settled.", "At a charge of +1, it has 1 Si at 2.10 Å and 2 Y at 2.66 to 2.87 Å, where O had 1 Si at 1.61 Å and 2 Y at 2.26 to 2.46 Å, and lies 0.4 Å off the site. At a charge of −1, it has 3 Si at 2.51 to 2.85 Å, 3 Y at 2.62 to 2.88 Å and 8 O at 2.63 to 2.94 Å, where O had 1 Si at 1.61 Å, 2 Y at 2.26 to 2.46 Å and 3 O at 2.51 to 2.83 Å, and lies 0.9 Å off the site, and one O atom has moved 0.8 Å away from the defect's site. At a charge of −3, it has 3 Y at 2.59 to 2.96 Å, 7 O at 2.74 to 3.01 Å and 2 Si at 2.88 to 2.95 Å, where O had 1 Si at 1.61 Å, 2 Y at 2.26 to 2.46 Å and 4 O at 2.51 to 2.83 Å, and lies 0.5 Å off the site, and 3 Si atoms have moved 0.9 to 1.0 Å off their sites.", "At a charge of −1, DD-RSH-CAM leaves a force of 0.8 eV/Å, net of any in the perfect cell, on an atom, so that state might gain up to some tenths of an eV by relaxing.", "The remaining notes are on the crystal's structure and ground state.", "The crystal lies 6 meV per atom above another structure of this formula, a measured one (COD 2013549) in space group C2/m."]}, "run_times": {"this_property": ["Our DFT code, r²SCAN DFPT permittivity and Born charges with their ground state (22 atoms, 36 k-points, further k-points of its own for the field's response): 42 s on 4 vCPUs (Intel Xeon 6975P-C).", "Our DFT code, RPA@r²SCAN dielectric matrix at one q-point with its ground state (22 atoms, 3 k-points, 1,179 empty bands, 150 eV screening cutoff): 16 s on 16 vCPUs (AMD EPYC).", "Our DFT code, DD-RSH-CAM single point (22 atoms, 24 k-points): 67 s on 16 vCPUs (Intel Xeon).", "Our DFT code, DD-RSH-CAM's screened stand-in single point with band energies (22 atoms, 24 k-points, bands at 1 k-point): 49 s on 16 vCPUs (AMD EPYC).", "Our DFT code, r²SCAN single point (22 atoms, 36 k-points): 6 s on 4 vCPUs (AMD EPYC 9R45).", "Our DFT code, HSE06 single point with band energies (22 atoms, 24 k-points, bands at 1 k-point): 43 s on 16 vCPUs (AMD EPYC).", "Our DFT code, r²SCAN single point with band energies (22 atoms, 72 k-points, bands at 4 k-points): 31 s on 4 vCPUs (Intel Xeon Platinum 8259CL).", "Our DFT code, r²SCAN DFPT Γ-point phonons, permittivity and Born charges with their ground state (22 atoms, 36 k-points, further k-points of its own for the field's response): 3.3 min on 4 vCPUs (Intel Xeon Platinum 8259CL).", "pydefect, finite-size charge corrections, 27 runs: 2 to 4 s each on 4 vCPUs, summing to 77 s.", "Its runs, timed or not, include those on the perfect crystal, and the semilocal search for the defect's structures."]}}